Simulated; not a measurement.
{"material": "amorphous Si₆₆Ca₃₄ oxynitride with 59% N", "nominal_atomic_percent": {"Ca": 14.9, "N": 33.14, "O": 23.03, "Si": 28.92}, "how_its_cells_were_made": "The learned potential PET-MAD-S 1.6 cooled 6 melts of about 103 atoms (starting temperature 3400 to 4400 K) at 75 to 96 K/ps, with its pressure corrected to DFT's, to 45% of their starting temperature, and then to 300 K in a few ps. VASP, in r²SCAN+rVV10 without spin, then relaxed each glass's atoms and volume at 0 K. Springs kept the hot anions from pairing. So fast a quench leaves more disorder than a real glass has, and the composition may really crystallise or unmix.", "cell": "Number 4 of 6. One cell's values scatter about the glass's.", "atoms_in_the_cell": {"Ca": 15, "N": 34, "O": 24, "Si": 30}, "structure": {"method": "A learned potential's quench, last relaxed in r²SCAN+rVV10 by our DFT code.", "cubic_cell_side_angstrom": 10.965, "positions_angstrom": {"Ca": [[2.05, 7.54, 9.55], [5.91, 1.85, 8.76], [10.05, 4.34, 0.41], [5.11, 4.91, 4.86], [6.77, 6.94, 8.1], [0.57, 8.31, 1.58], [10.09, 6.07, 7.53], [3.94, 10.43, 0.65], [10.22, 6.04, 3.8], [9.15, 9.88, 7.93], [7.0, 4.95, 1.33], [6.42, 9.61, 5.41], [2.2, 2.67, 5.43], [10.22, 10.81, 0.16], [3.32, 3.17, 1.26]], "N": [[3.85, 1.81, 7.26], [4.91, 8.02, 1.34], [1.56, 4.27, 0.02], [10.87, 6.1, 1.63], [10.06, 2.38, 9.97], [8.9, 3.72, 2.62], [1.82, 10.63, 2.7], [5.7, 0.94, 5.21], [0.15, 0.26, 8.74], [10.0, 2.16, 7.03], [4.31, 9.95, 6.81], [7.16, 8.37, 10.24], [6.55, 3.09, 4.22], [4.49, 7.85, 8.62], [8.09, 0.33, 9.8], [4.71, 5.12, 0.52], [8.72, 1.67, 4.48], [4.07, 6.35, 3.04], [7.41, 3.14, 10.4], [1.5, 2.94, 8.47], [5.45, 1.04, 2.34], [9.24, 10.42, 5.72], [8.45, 4.51, 8.01], [6.67, 10.06, 0.99], [7.27, 5.62, 3.73], [2.42, 6.9, 0.8], [4.11, 2.93, 9.83], [3.3, 5.34, 8.83], [0.47, 1.14, 4.78], [8.74, 8.02, 4.22], [8.3, 5.86, 10.44], [5.38, 10.5, 9.5], [2.68, 7.34, 6.72], [1.86, 9.24, 5.38]], "O": [[3.92, 2.88, 3.71], [0.04, 6.97, 5.8], [2.75, 4.9, 5.07], [2.05, 9.45, 8.19], [1.64, 6.99, 3.9], [9.06, 7.7, 8.55], [3.92, 9.25, 3.64], [7.45, 7.4, 1.84], [7.55, 10.32, 3.49], [0.7, 5.73, 8.91], [1.49, 9.71, 10.68], [6.03, 7.95, 3.95], [6.72, 9.17, 7.55], [6.02, 4.91, 9.12], [9.79, 8.5, 10.96], [2.06, 4.72, 2.51], [2.73, 0.72, 9.59], [8.19, 1.18, 1.76], [8.84, 4.2, 5.43], [10.23, 10.08, 3.11], [7.38, 2.33, 6.77], [3.21, 0.49, 4.94], [10.62, 1.49, 2.25], [5.14, 6.03, 6.72]], "Si": [[4.0, 6.49, 1.18], [9.97, 1.03, 5.59], [3.92, 6.54, 7.65], [10.94, 1.95, 8.56], [7.48, 7.24, 3.5], [7.16, 1.84, 5.23], [4.66, 7.95, 3.07], [9.14, 2.06, 2.81], [2.62, 5.67, 3.69], [4.54, 4.59, 9.84], [0.41, 0.39, 3.28], [7.65, 4.59, 9.48], [8.74, 3.35, 6.88], [5.21, 9.35, 8.24], [1.39, 5.56, 1.14], [5.23, 1.97, 3.71], [8.73, 7.53, 10.17], [9.03, 9.68, 4.19], [6.54, 8.36, 0.88], [8.49, 1.92, 10.14], [4.27, 0.61, 6.19], [1.48, 7.54, 5.47], [2.83, 9.07, 6.81], [6.91, 0.21, 2.21], [3.05, 2.14, 8.74], [6.87, 10.17, 10.23], [2.6, 10.16, 4.11], [1.56, 10.57, 9.29], [7.95, 4.12, 3.99], [1.72, 4.54, 9.31]]}}, "density": {"method": "The volume that VASP's r²SCAN+rVV10 gave after the learned potential's quench.", "known_error": "It was 4% from the measured density (root mean square) in 45 oxide glasses and dense films.", "g_per_cm3": 2.9}, "thermal_conductivity": {"method": "Calculated by the harmonic theory of Allen and Feldman, in r²SCAN+rVV10 without spin, by our plane-wave PAW DFT code. That relaxed the cell's atoms again at its volume, to 0.003 eV/Å, and found its force constants by perturbation theory, at 500 eV and Γ. They were interpolated to 4×4×4 wavevectors, with the long-ranged forces of the Born charges. A mode's diffusivity sums its couplings to the others by the heat flux, and we gave that sum's delta function a Gaussian's standard deviation of 1.4 meV, which is four spacings of the lower half of the modes. The modes have Bose–Einstein statistics, and the structure is frozen at every temperature. Anharmonicity, the long free paths of sound waves, any electrons' heat and a film's interfaces are left out.", "known_error": "It usually reads low, and it failed its check on films. For about 55 bulk oxide glasses at room temperature, it gave a median 0.8 of the measured value, and 0.65 to 1.1 for eight in ten. About a quarter of those were measured as diffusivities, which we multiplied by our own heat capacities. For 19 oxide and nitride films the median was 0.8 too, but that range was 0.5 to 1.6, and it predicted the changes between one laboratory's films no better than assuming none. In–Zn and In–Ga–Zn oxides read 0.45 to 0.75, and no oxide of Hf or Zr could be checked. Other temperatures are nearly unchecked, and the cold values can be much lower still, as Si₃N₄'s was at 100 K.", "at_300_k_w_per_m_k": 0.949, "along_x_y_and_z_at_300_k_w_per_m_k": [0.92, 1.1, 0.824], "by_temperature_w_per_m_k": {"100 K": 0.442, "150 K": 0.64, "200 K": 0.778, "250 K": 0.877, "300 K": 0.949, "400 K": 1.05, "500 K": 1.1, "600 K": 1.14}}, "dielectric_response": {"method": "Perturbation theory in r²SCAN+rVV10 by our DFT code, on a shifted 2×2×2 mesh, with the ions' part from the harmonic modes at Γ. One soft mode can dominate that part in a cell.", "known_error": "These weren't themselves checked against measurements. In 356 oxide cells both constants were a median 2% above those of a method in VASP, whose static constant erred by about 25% against measured oxides. That one was 1.6 to 1.8 times too high for five of nine films with much La or Zr, and only 0.4 to 0.6 of the four highest measured constants, those of Nb₂O₅, SrTa₂O₆, LaLuO₃ and a bismuth borate.", "electronic_dielectric_constant": 3.48, "static_dielectric_constant": 9.6, "mean_born_charges_e": {"Ca": 2.37, "N": -2.34, "O": -2.0, "Si": 3.07}}, "run_times": ["r²SCAN+rVV10 relaxation, perturbation theory with a field and Allen–Feldman sums in our DFT code (103 atoms): 430 s on 16 vCPUs (AMD EPYC)."]}